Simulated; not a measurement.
{"formula": "ScAl3", "space_group": "Pm-3m", "property": "relaxed structure and ground state", "method": {"name": "B3LYP", "program": "dft", "in_general": "The crystal is relaxed with density functional theory in a plane-wave PAW code, using B3LYP, a hybrid functional that was fitted to molecules, with a fifth of exact exchange, with spin. DFT starts from a learned potential's guess (PET-MAD or PET-OMat) where that lies near the starting structure, and from the starting structure too where the guess goes far. A few collinear magnetic orders are tried wherever a moment survives, and the relaxation keeps the starting symmetry unless such an order lowers it. All this is at 0 K, for perfectly ordered crystals, without zero-point energy, spin–orbit coupling, a Hubbard U or long-range dispersion forces. Here r²SCAN relaxes each crystal first and searches its magnetic orders. B3LYP then relaxes it again on a coarser k-mesh, and its energy is corrected to the usual mesh by the change that r²SCAN shows between the two. In HSE06, where we tested it, that leaves an error of about 2 meV per atom in an insulator, and up to 20 in a metal. Where both functionals give a crystal no moments and a gap of over 0.15 eV, and r²SCAN shows that the coarser mesh displaces its structure, that is corrected in the same way."}, "notes": ["B3LYP began from r²SCAN's result, and ran on a coarser k-mesh. Its energy is corrected to the usual mesh by the change that r²SCAN shows between the two, which in a metal leaves it uncertain by 5 to 20 meV per atom."], "values": {"volume_Å3_per_atom": 17.46, "density_g_per_cm3": 2.99, "formation_energy_eV_per_atom": -0.517, "band_gap_eV": 0.0, "magnetic_order": "none"}, "structure": {"cell": {"a": 4.118}, "sites": [["Sc", "1a", 0, 0, 0], ["Al", "3c", 0, 0.5, 0.5]], "relaxed_in": "B3LYP", "starting_structure": "a calculated one from the Materials Project", "before_relaxation": {"space_group": "Pm-3m", "cell": {"a": 4.088}, "sites": [["Sc", "1a", 0, 0, 0], ["Al", "3c", 0, 0.5, 0.5]]}}, "notes_on_the_results": {"notes": ["Relaxed ScAl₃: space group Pm-3m, 4 atoms in the primitive cell, 17.46 Å³ per atom, 2.99 g/cm³", "Neighbours: Sc has 12 Al at 2.91 Å [cuboctahedron]. Al has 4 Sc at 2.91 Å and 8 Al at 2.91 Å [cuboctahedron].", "Formation energy: −0.517 eV per atom, from hcp Sc (space group P6_3/mmc, ferromagnetic in the lowest state that our search found in B3LYP, unlike the real metal) and fcc Al (space group Fm-3m).", "Magnetism: no moments.", "r²SCAN had relaxed the crystal to 17.05 Å³ per atom.", "Band gap (B3LYP): none, so it is a metal."]}, "run_times": {"this_calculation": ["r²SCAN single point, 5 runs (4 atoms): from 1 s (500 k-points, spin-polarised, light settings) to 5 s (128 k-points, spin-polarised) on 4 vCPUs, summing to 14 s.", "r²SCAN relaxation, 2 runs (4 atoms, 4 steps): 2 s (9×9×9 k-mesh) and 6 s (3,456 k-points) on 4 vCPUs (AMD EPYC).", "B3LYP relaxation (4 atoms, 500 k-points, 4 steps): 47 s on 16 vCPUs (AMD EPYC).", "Together these used 14 vCPU-minutes."]}}